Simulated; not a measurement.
{"formula": "Sc4Co2Ga5", "space_group": "P2/m", "property": "relaxed structure and formation energy", "method": {"name": "r²SCAN", "program": "dft", "known_error": "On magnetic metals in our tests, it missed measured formation enthalpies by 0.08 eV per atom and volumes by 2% on average. Its competing phases and elements may have used any of our builds. Put on one zero, their energies agreed within 0.13 meV per atom in nine of ten, but about one magnetic run in fifty ended in another state."}, "notes": ["A learned potential took the relaxation's first steps, and DFT finished it. No distortion of lower symmetry was looked for, except any that an order of spins or orbitals brings, so the crystal may be unstable against one.", "The hull is built from a list of measured and predicted phases of these elements, in the same method. Most of those were relaxed by a learned potential and then loosely by DFT, which in a few left the potential's cell as it was.", "In our tests the cohesive energies of 22 transition metals missed by 0.4 eV per atom on average, and a compound carries its elements' errors in proportion.", "The states at the Fermi level are averaged over about 0.1 eV.", "A label such as Sc1 counts that element's sites, in the structure's order.", "The formation energy is relative to hcp Sc (ferromagnetic in r²SCAN, unlike the real metal; the moments lower that metal by about 40 meV per Sc atom), ferromagnetic fcc Co (lower in r²SCAN than its usual form) and α-Ga.", "Our list of phases has no other structure of this formula, so none was compared.", "r²SCAN puts the magnetic metals Cr, Fe and Co too low in energy beside many of their compounds, so one that has been made can seem unstable, most of all where that element is among its competing phases. In our tests, the formation energies of CoSb, Co₂P, Zr₂Co, HfCo₂, FeGe, FeSi and Cr₃Si lay about 0.1 to 0.2 eV per atom above measured ones, but those of Pt's alloys with Cr or Fe (CrPt₃, FePt, FePt₃ and Fe₃Pt) lay about as far below.", "r²SCAN can give a metal moments that are too large, or that the real one lacks, and can choose the wrong order."], "caution": "Some of these results are doubtful; see the notes after them.", "values": {"formation_energy_eV_per_atom": -0.487, "energy_above_hull_meV_per_atom": 114, "cohesive_energy_eV_per_atom": 4.1, "band_gap_eV": 0.0, "states_at_fermi_level_per_eV_per_atom": 0.51, "unenhanced_sommerfeld_coefficient_mJ_per_K2_per_mol_of_atoms": 1.21, "density_g_per_cm3": 5.67, "volume_Å3_per_atom": 17.21, "magnetic_order": "ferromagnetic", "kind_of_order_is_decided_in_this_method": false, "net_moment_μB_per_formula_unit": 1.12, "dimensions_of_bonding": 3, "is_polar": false, "nearest_neighbours_Å": {"Co–Co": 2.37, "Co–Ga": 2.58, "Sc–Co": 2.62, "Ga–Ga": 2.64}, "neighbours": {"Sc1": "4 Co (2 at 2.67 and 2 at 2.68 Å), 6 Ga (2 at 2.93, 2 at 2.96 and 2 at 3.00 Å) and 4 Sc (2 at 3.21, 1 at 3.49 and 1 at 3.57 Å)", "Sc2": "2 Co at 2.62 Å, 8 Ga at 2.87 to 3.04 Å and 3 Sc (2 at 3.21 and 1 at 3.42 Å)", "Co": "1 Co at 2.37 Å, 2 Ga at 2.58 and 2.59 Å and 6 Sc (2 at 2.62, 2 at 2.67 and 2 at 2.68 Å)", "Ga1": "6 Ga (2 at 2.64, 2 at 2.66 and 2 at 3.21 Å) and 4 Sc at 2.96 Å", "Ga2": "1 Co at 2.59 Å, 4 Ga (1 at 2.66, 1 at 2.75 and 2 at 3.21 Å) and 6 Sc (2 at 2.93, 2 at 2.94 and 2 at 3.00 Å)", "Ga3": "1 Co at 2.58 Å, 4 Ga (1 at 2.64, 1 at 2.75 and 2 at 3.21 Å) and 6 Sc (2 at 2.87, 2 at 2.96 and 2 at 3.04 Å)"}, "lowest_mixture_of_other_formulas": [{"formula": "Sc3CoGa5", "space_group": "P-62m", "share_of_atoms": 0.584, "formation_energy_eV_per_atom": -0.651, "structure_is_by_analogy": true}, {"formula": "Sc2Co3Ga", "space_group": "P6_3/mmc", "share_of_atoms": 0.234, "formation_energy_eV_per_atom": -0.416, "structure_is_from": "OQMD"}, {"formula": "ScGa", "space_group": "Cmcm", "share_of_atoms": 0.182, "formation_energy_eV_per_atom": -0.683, "structure_is_from": "the Materials Project"}], "energy_above_that_mixture_meV_per_atom": 114}, "structure": {"cell": {"a": 6.8, "b": 3.207, "c": 8.71, "beta": 94.71}, "sites": [["Sc", "2m", 0.2529, 0, 0.5552], ["Sc", "2m", 0.335, 0, 0.1384], ["Co", "2n", 0.4386, 0.5, 0.3688], ["Ga", "1b", 0, 0.5, 0], ["Ga", "2n", 0.0602, 0.5, 0.3053], ["Ga", "2n", 0.3144, 0.5, 0.8408]], "relaxed_in": "r²SCAN", "before_relaxation": {"source": "a calculated one from the Alexandria database", "space_group": "P2/m", "cell": {"a": 6.793, "b": 3.265, "c": 8.674, "beta": 93.9}, "sites": [["Sc", "2m", 0.2627, 0, 0.5536], ["Sc", "2m", 0.3314, 0, 0.1434], ["Co", "2n", 0.4342, 0.5, 0.363], ["Ga", "1b", 0, 0.5, 0], ["Ga", "2n", 0.059, 0.5, 0.3128], ["Ga", "2n", 0.3176, 0.5, 0.8417]]}}, "notes_on_the_results": {"notes": ["The magnetic order is undecided, since the lowest states are too close to rank with confidence."]}, "run_times": {"relaxation_and_ground_state": ["The learned potential PET-OMat, first guess at the structure, which DFT may not use (11 atoms): 8 s on 4 vCPUs (AMD EPYC).", "r²SCAN single point, 2 runs (11 atoms): 18 s (240 k-points, light settings) and 21 s (48 k-points, spin-polarised) on 4 vCPUs (Intel Xeon).", "r²SCAN single point, 16 runs (spin-polarised): from 9 s (11 atoms, 240 k-points, light settings) to 59 s (22 atoms, 120 k-points, light settings) on 16 vCPUs, summing to 5.7 min.", "r²SCAN relaxation (11 atoms, 192 k-points, spin-polarised, 7 steps): 19 s on 16 vCPUs (AMD EPYC).", "r²SCAN single point, 4 runs (22 atoms, 120 k-points, spin-polarised, light settings): 98 s to 5.5 min each on 16 vCPUs, summing to 13 min.", "r²SCAN single point with band energies (11 atoms, 480 k-points, bands at 344 k-points, spin-polarised): 29 s on 16 vCPUs (AMD EPYC).", "Together these used 5.3 vCPU-hours."]}}